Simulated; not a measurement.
{"formula": "SrAgGa", "space_group": "C2/m", "property": "Bader charges", "method": {"name": "r²SCAN, with Bader's analysis of the density", "program": "our DFT code", "known_error": "In our tests on over 100 crystals, our DFT code's and VASP's mean charges of an element differed by 0.01 e in the median, and by about 0.3 e at most, in perchlorates, where our DFT code's match a calculation with all the electrons."}, "notes": ["A Bader charge is not an oxidation state: in a salt it's usually smaller, and in an alloy it also counts how the atoms share the space.", "Our own script averages the atoms' charges, and gives any maximum of the density on a bond between two like atoms of a non-metal or metalloid to those atoms.", "Electrons between the atoms, as in an electride, count as an atom's unless the density has a maximum there."], "structure": {"cell": {"a": 10.885, "b": 4.817, "c": 7.773, "beta": 133.24}, "sites": [["Sr", "4i", 0.2421, 0, 0.195], ["Ag", "4i", 0.4326, 0, 0.7536], ["Ga", "4i", 0.0501, 0, 0.3934]], "relaxed_in": "r²SCAN", "starting_structure": "a calculated one from the Alexandria database"}, "values": {"mean_charges_e": {"Sr": 1.35, "Ag": -0.76, "Ga": -0.6}, "mean_basin_volumes_Å3": {"Sr": 20.1, "Ag": 28.1, "Ga": 26.0}}, "ground_state": {"method": "r²SCAN", "program": "our DFT code", "energy_above_hull_meV_per_atom": 43, "magnetic_order": "none"}, "run_times": {"this_property": ["Our DFT code, r²SCAN single point with Bader charges (6 atoms, 640 k-points): 31 s on 4 vCPUs (AMD EPYC)."]}}